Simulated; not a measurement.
{"formula": "RbV2O6H", "space_group": "C2/c", "property": "orbital make-up of the electronic states", "method": {"name": "r²SCAN, with Löwdin's projections of the states", "program": "our DFT code", "known_error": "In our tests on 61 crystals, our DFT code and VASP agreed within 0.05 eV on a centre and 1 point on a share nine times in ten, but another choice of orbitals often changes a share by 10 to 60% of itself, and typically moves a centre by 0.1 eV, or by 0.3 for an early metal's d and 0.7 for a metal's p."}, "notes": ["Our DFT code projects the states on free atoms' orbitals, made orthogonal by Löwdin's method, and our own script averages over energy, so counts and shares are approximate.", "A shell's centre is the mean energy of the middle 80% of its filled states, over all its element's atoms, and its marks are the means around their 10% and 90% points. Its count includes its share of the bonds, so a formally empty shell has one too.", "What a shell has below the lowest energy that is counted, as in the 2s bands of N, O and F, is left out, so its count can be short.", "Energies are from the valence-band top, and states are counted down to −12 eV, or −17 for Rb 4p. A shell may have gaps between its marks, so its centre is a mean and needn't be a level. Weight in a distant band can pull a mark far out, and the centre too.", "The shares of the highest filled and the lowest empty state are means over any states that are degenerate with them. Those within 0.3 eV can differ, since a flatter band nearby can outweigh that state.", "The rest of the states lies in shells that aren't named, such as most elements' outer s, or in no orbital, as between the atoms. Most metals' empty p shells aren't projected on, so their neighbours' counts and shares take in part of that weight.", "These states are calculated without spin–orbit coupling, which would split Rb 4p.", "The remaining notes are on the crystal's structure and ground state.", "In a chromate or an alkali metal's vanadate, the gap in r²SCAN can be too wide, as four were by 15 to 23% in our tests."], "caution": "The crystal's structure or ground state is in some doubt; see the notes after the results.", "values": {"filled_shells": {"Rb 4p": {"electrons_per_atom": 6.0, "centre_eV": -8.13, "lower_mark_eV": -8.2, "upper_mark_eV": -8.0}, "V 3d": {"electrons_per_atom": 2.9, "centre_eV": -2.74, "lower_mark_eV": -4.1, "upper_mark_eV": -1.4}, "O 2p": {"electrons_per_atom": 4.8, "centre_eV": -1.76, "lower_mark_eV": -4.1, "upper_mark_eV": -0.3}, "H 1s": {"electrons_per_atom": 0.3, "centre_eV": -6.09, "lower_mark_eV": -6.1, "upper_mark_eV": -6.1}}, "shares_within_0.3_eV_of_the_valence_band_top_percent": {"O 2p": 98, "V 3d": 1, "the rest": 1}, "shares_within_0.3_eV_of_the_conduction_band_bottom_percent": {"V 3d": 74, "O 2p": 21, "the rest": 5}, "shares_of_the_highest_filled_state_percent": {"O 2p": 98, "V 3d": 1, "the rest": 1}, "shares_of_the_lowest_empty_state_percent": {"V 3d": 79, "O 2p": 13, "the rest": 8}}, "structure": {"cell": {"a": 9.701, "b": 13.199, "c": 5.843, "beta": 105.68}, "sites": [["Rb", "4e", 0, 0.1596, 0.25], ["V", "8f", 0.2018, 0.4378, 0.1947], ["O", "8f", 0.1164, 0.0608, 0.7217], ["O", "8f", 0.1453, 0.3247, 0.127], ["O", "8f", 0.1452, 0.5204, 0.9454], ["H", "4e", 0, 0.9331, 0.25]], "relaxed_in": "r²SCAN", "starting_structure": "a calculated one from the Alexandria database"}, "ground_state": {"method": "r²SCAN", "program": "our DFT code", "energy_above_hull_meV_per_atom": 81, "magnetic_order": "none"}, "notes_on_the_results": {"notes": ["The highest energy at which Rb 4p holds most of the states is −8.01 eV, and the next band begins 1.90 eV above that.", "The remaining notes are on the crystal's structure and ground state.", "The crystal's relaxation moved far from the starting structure.", "Started from a learned potential's guess instead, DFT relaxes the crystal into another form, with space group C2/c and 16.33 Å³ per atom, which is 20 meV per atom lower, and which the energy above the hull doesn't count."]}, "run_times": {"this_property": ["Our DFT code, r²SCAN single point with density of states (20 atoms, 80 k-points, 640-point k-mesh for the density of states): 45 s on 16 vCPUs (Intel Xeon)."]}}